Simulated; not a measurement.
{"fragment": "MoOBr3", "formula": "MoOBr3", "face": "Mo₃Si(110)", "about": "Part of a network of reactions for the thermal atomic layer deposition of Mo3Si on itself. The slab was cut from the crystal at rev-vdW-DF2's lattice (a = 4.891 Å), and is 6.7 Å thick, with its lowest 44% of atoms held and Si outermost. In rev-vdW-DF2 it had the lowest surface energy of 15 endings of 5 low-index faces that aren't polar, each in its smallest cell, at chemical potentials midway between those of the film's equilibria with its two neighbouring solids. In rev-vdW-DF2's tests of this slab with Cl, CO and an adatom, a finer k-mesh than the energies' moved an energy of adsorption by up to 0.008 eV (0.5%), a wider cell (where the site was the same) by 0.005 eV (0.3%), and more held layers by 0.05 eV (3.1%), where the percentages are of those energies' mean size.", "method": "Plane-wave PAW DFT. rev-vdW-DF2 made the structures and vibrations, from starts that learned potentials proposed, and r²SCAN+rVV10, optB88-vdW and RPBE are single points on those structures. optB88-vdW is close kin to rev-vdW-DF2, so their agreement shows little, and RPBE has no dispersion, so it binds large fragments too weakly. A star marks what is adsorbed. Each fragment is alone in its cell on a clean face, where a film that grows is crowded and rough. Energies are electronic, with no zero-point energy unless they say so. The slab is Mo48Si24, with its lowest 32 atoms held, in a cell of 1.35 nm² by 22.5 Å, with a dipole correction. Its k-mesh is 2×2 shifted for structures and 3×3 shifted for energies, which are extrapolated from a Gaussian smearing of 0.2 eV. Each energy had a search for lower electronic states. rev-vdW-DF2's also tested for a magnet, and the other methods have spin only where it found one. Free molecules and solids were relaxed in rev-vdW-DF2 too, in cells and meshes of their own, and each method has one cutoff for them and the slab. Atoms count as bonded within 1.22 times the sum of their covalent radii plus 0.1 Å, and hollows of different stacking aren't told apart. Wavenumbers are with the slab held still, so by the reduced mass the stretch of a bond to one of its atoms is too low, by up to about half where that atom is much the lighter.", "search": "The learned potential PET-MAD relaxed 112 starts, which were made by docking it at random sites. It then tried 96 changes to the lowest. Another learned potential relaxed 144 more starts. DFT relaxed 5 of the proposed structures.", "known_errors": ["Against 9 binding energies of H, O and small molecules on Ru, Rh and Ir, derived from measurements, the mean absolute error was 0.33 eV (29% of the mean size) in rev-vdW-DF2, 0.49 (43%) in r²SCAN+rVV10, 0.33 (29%) in optB88-vdW and 0.29 (25%) in RPBE. In rev-vdW-DF2, all of them were too strong. RPBE's error is mostly that of NH₃ and two alkanes, which it binds too weakly or not at all. In rev-vdW-DF2, 7 differences between them of over 0.2 eV (0.61 on average) were 25% off, and 100% had the right sign. So rev-vdW-DF2 missed our pass mark (0.2 eV and 25%, with differences under 50% off and 85% right in sign). Trends between faces are barely tested. No measured case had a halogen, a precursor or a large ligand, or was on Mo or a compound.", "In all 26 whole reactions that were checked against tabulated enthalpies (of metal halides, carbonyls and RuO₄), all four methods put the way from the gaseous precursor to the film too far uphill, by a mean 1.6 to 1.9 eV a molecule (47% to 57% of the mean size). Their spread doesn't show this error, and how it's shared among the steps is unknown.", "A random 75 early fragments were searched again, about three times as hard and from another seed. In rev-vdW-DF2 that found a state over 0.1 eV lower (3% of a mean formation energy) in 6 of them, by at most 0.8 eV. The larger ones among them had had about 50 to 65 starts on PET-MAD, where later ones have 112."], "first_starts_that_became_something_else_on_PET-MAD": {"MoOBr2* + Br*": 27, "MoOBr* + 2 Br*": 3, "MoBr3* + O*": 1}, "adsorption_energy_eV": {"reaction": "MoOBr3(g) → MoOBr3*", "unpaired_electrons_in_the_gas": 1, "rev-vdW-DF2": -3.6, "r²SCAN+rVV10": -3.63, "optB88-vdW": -3.53, "RPBE": -1.49, "range": "2.14 eV, 70% of their mean size (0.10 eV without RPBE)", "signs": "agree"}, "formation_energy_eV": {"reaction": "Mo(solid) + 3 HBr(g) + H2O(g) → MoOBr3* + 2.5 H2(g)", "rev-vdW-DF2": -4.29, "r²SCAN+rVV10": -4.4, "optB88-vdW": -4.55, "RPBE": -2.4, "range": "2.15 eV, 55% of their mean size (0.26 eV without RPBE)", "signs": "agree"}, "desorption": {"about": "Whole, by detailed balance with an ideal gas, assuming that every collision sticks with no barrier, on 15 sites a nm². It may react sooner. The adsorbate's atoms vibrate harmonically on a rigid slab, with imaginary modes and those under 50 cm⁻¹ raised to that, which understates the entropy of what is loosely bound.", "°C": [200, 300, 400], "rev-vdW-DF2_zero_point_change_on_adsorbing_eV": 0.03, "free_energy_of_adsorption_at_10_Pa_eV": {"rev-vdW-DF2": [-2.02, -1.7, -1.39], "r²SCAN+rVV10": [-2.05, -1.74, -1.42], "optB88-vdW": [-1.95, -1.63, -1.32], "RPBE": [0.09, 0.41, 0.72]}, "log10_rate_constant_per_s": {"rev-vdW-DF2": [-17.9, -11.4, -6.8], "r²SCAN+rVV10": [-18.2, -11.7, -7.1], "optB88-vdW": [-17.1, -10.7, -6.3], "RPBE": [4.6, 7.2, 9.0], "range": [22.8, 18.9, 16.1], "range_without_RPBE": [1.1, 1.0, 0.8]}}, "in_rev-vdW-DF2": {"bonded": "Mo to 4 Mo and 2 Si; Br to 1 Si; Br to 1 Mo (×2); O to 2 Mo and 1 Si", "bonds_to_the_slab_Å": {"Mo1–Si(s)": [2.47, 2.55], "Mo1–Mo(s)": [2.65, 2.77, 3.11, 3.35], "Br2–Si(s)": [2.58], "Br3–Mo(s)": [2.78], "Br4–Mo(s)": [2.73], "O5–Si(s)": [1.73], "O5–Mo(s)": [2.16, 2.16]}, "own_bonds_Å": {"Mo1–Br2": 2.77, "Mo1–Br3": 2.67, "Mo1–Br4": 2.6, "Mo1–O5": 2.14}, "bader_charge_e": -1.93, "bader_charges_e": {"Mo1": 0.81, "Br2": -0.47, "Br3": -0.46, "Br4": -0.46, "O5": -1.36}, "work_function_eV": {"clean": 4.7, "with_it": 5.15}, "d_band_centre_of_the_bonded_atoms_when_clean_eV": -0.34, "largest_move_of_a_slab_atom_Å": 0.24, "wavenumbers_cm-1": "38 63 70 75 79 108 125 130 139 199 222 226 391 393 587", "poses_and_their_eV_above_it_on_the_structures_mesh": [["Mo to 4 Mo and 2 Si; Br to 1 Si; Br to 1 Mo (×2); O to 2 Mo and 1 Si", 0.0], ["Mo to 2 Mo and 2 Si; Br to 1 Mo (×2); Br to 1 Si; O to 1 Mo and 1 Si", 0.21], ["Mo to 2 Mo and 2 Si; Br to 1 Mo and 1 Si; Br to 1 Si; Br to 1 Mo; O to 1 Si", 0.5], ["Mo to 2 Mo and 2 Si; Br to 1 Mo; Br to 1 Mo and 1 Si; Br to 1 Si; O to 1 Si", 0.5]], "structure_Å": "Mo1 0.00 0.00 0.99; Br2 0.52 -2.30 2.43; Br3 1.57 1.64 2.38; Br4 -2.35 -0.12 2.09; O5 2.03 -0.45 0.47; Mo(s) 1.47 -1.24 -1.46; Mo(s) -0.54 0.19 -1.61; Mo(s) 1.87 1.52 -0.38; Mo(s) -2.84 -1.06 -0.43; Si(s) -0.57 2.32 0.09; Si(s) -0.58 -2.23 0.09; Si(s) 3.72 -0.49 0.10"}, "doubts": ["Some of these results are doubtful; see the notes after them."], "notes_on_the_results": {"doubts": ["In DFT 1 of its 5 starts didn't stay whole, and the lowest of those became MoOBr2* + Br*, so this minimum may be a high and short-lived one, whose energy is no guide to how strongly the face binds it."]}, "run_times": ["a search for a fragment's poses with the learned potential PET-MAD (77 atoms): 656 s on 16 vCPUs (AMD EPYC).", "relaxations with a learned potential, and not DFT (77 atoms): 15 s on one shared H100.", "rev-vdW-DF2 relaxation of a slab, 6 runs (72 to 77 atoms): 31 to 219 s each on 16 vCPUs (AMD EPYC).", "rev-vdW-DF2 single point on a slab, with a search for lower electronic states, 3 runs (72 to 77 atoms): 19 to 348 s each on 16 vCPUs (AMD EPYC).", "r²SCAN+rVV10 single point on a slab, with a search for lower electronic states, 2 runs (72 to 77 atoms): 95 to 188 s each on 16 vCPUs (AMD EPYC).", "optB88-vdW single point on a slab, with a search for lower electronic states, 2 runs (72 to 77 atoms): 30 to 70 s each on 16 vCPUs (AMD EPYC).", "RPBE single point on a slab, with a search for lower electronic states, 2 runs (72 to 77 atoms): 39 to 48 s each on 16 vCPUs (AMD EPYC).", "rev-vdW-DF2 force constants of an adsorbate by finite differences in the DFT code (77 atoms): 654 s on 16 vCPUs (AMD EPYC)."]}